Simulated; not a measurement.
{"formula": "Sr2GaTaO6", "space_group": "I4/m", "property": "point defect", "of": {"defect": "Ta on Ga's site"}, "method": {"name": "DD-RSH-CAM supercell at one k-point, with the atoms held where r²SCAN left them after a search in PBEsol, and corrected for its size", "program": "VASP 6.6.1, with our DFT code for the band gap and the permittivities, and pydefect 0.10.1 for the correction", "known_error": "This sort of defect wasn't checked systematically, but donors' levels deeper than 0.1 eV were 0.4 eV from measured ones on average, and anion vacancies' 0.2 eV."}, "notes": ["Charges from +2 to −4 were calculated, in a supercell of 60 atoms whose images lie 9.6 Å apart. There, at one mean-value k-point, away from Γ, VASP relaxed 24 defect structures with PBEsol, and then, with r²SCAN, the best at each charge that the defect held. A relaxation stops, often at its first step in the second functional, once it is predicted to gain under 4 meV more in the first or 8 meV in the second, and that gain is counted. One that runs out of steps may have up to 50 meV left. The size correction (after Kumagai and Oba) uses a static permittivity of 25 to 27 by axis.", "Each charge's spin was chosen at a k-point that splits degenerate levels, and in PBEsol unless another came close there, so a higher one may be the true one. Only the nearest neighbours are listed, so longer bonds may be left out.", "The remaining notes are on the crystal's structure and ground state.", "In a wide-gap oxide of Ti, V, Nb, Ta, Mo or W, the gap in r²SCAN is typically 0 to 15% below the measured edge of absorption, by our tests.", "With spin–orbit coupling a gap in r²SCAN is usually too narrow, so it needn't be nearer the real one than the gap without."], "caution": "Some of these results are doubtful; see the notes after them.", "structure": {"cell": {"a": 5.561, "c": 7.927}, "sites": [["Sr", "4d", 0, 0.5, 0.25], ["Ga", "2a", 0, 0, 0], ["Ta", "2b", 0, 0, 0.5], ["O", "4e", 0, 0, 0.2503], ["O", "8h", 0.2222, 0.2777, 0]], "relaxed_in": "r²SCAN", "starting_structure": "a measured one from the Crystallography Open Database"}, "values": {"host_band_gap_eV": 6.97, "stable_charges": null, "transition_levels": [{"charges": "+2/+1", "above_valence_band_eV": 5.34, "below_conduction_band_eV": 1.64}, {"charges": "+1/0", "above_valence_band_eV": 5.68, "below_conduction_band_eV": 1.29}, {"charges": "0/-1", "above_valence_band_eV": 5.9, "below_conduction_band_eV": 1.08}, {"charges": "-1/-3", "above_valence_band_eV": null, "below_conduction_band_eV": null}, {"charges": "-3/-4", "above_valence_band_eV": null, "below_conduction_band_eV": null}]}, "ground_state": {"method": "r²SCAN", "program": "our DFT code", "energy_above_hull_meV_per_atom": 0, "magnetic_order": "none"}, "notes_on_the_results": {"notes": ["VASP then ran DD-RSH-CAM on seven of the defect's structures and on the perfect cell, with the atoms held. Those are the states that were stable in r²SCAN or might become so, with any other spin that lay lowest in PBEsol but that neither of the two could hold, and the hybrid hasn't tested any other charge. The valence-band top is the perfect cell's highest level, moved by r²SCAN's step from its k-point to the true top, and the gap of 7.0 eV is DD-RSH-CAM's by our DFT code. These values leave out spin–orbit coupling, which narrows the ground state's gap by 0.11 eV. DD-RSH-CAM's share of exact exchange falls from 100% at short range to 24% at long range, which is the inverse of the crystal's electronic permittivity, and is half way between at 0.3 Å. Where a band edge is made of d levels whose shell isn't full, DD-RSH-CAM's gap can be far too wide: by 1 to 3 eV in the monoxides from MnO to NiO (Liu et al., 2020, J. Phys.: Condens. Matter 32, 015502). In our tests it is 0.7 eV too wide in TiO₂, whose shell is empty, and in LiCoO₂, whose cobalt has no moment, it is 6.5 eV where HSE06 gives 4.2.", "The study in r²SCAN has these doubts. At a charge of −2, but for the move of the conduction-band bottom to HSE06's, electrons are bound hardly more deeply than in the perfect crystal, if at all, and may lie on the host. So that charge isn't counted. Whether a charge more negative than −1 is stable isn't known, since that turns on an energy that this method can't give. The hybrid ran only on its structures, so a level beside a charge of −2 isn't settled here either.", "As the Fermi level rises through the gap, the defect's charge seems to go from +2 to +1, then 0, then −1, then −3, then −4. (+2/+1) lies 5.34 eV above the valence-band top and 1.64 eV below the conduction-band bottom. (+1/0) lies 5.68 eV above the valence-band top and 1.29 eV below the conduction-band bottom. (0/−1) lies 5.90 eV above the valence-band top and 1.08 eV below the conduction-band bottom. (−1/−3) isn't settled, and came out 6.36 eV above the valence-band top and 0.61 eV below the conduction-band bottom. It takes more than one electron at once, but there the charge −2 lies 0.09 eV higher, so near that a negative U isn't shown. (−3/−4) isn't settled, and came out 6.93 eV above the valence-band top and 0.05 eV below the conduction-band bottom.", "Counting from the valence-band top, the study from r²SCAN's energies, in HSE06's gap of 5.7 eV, has (+2/+1) at 4.60 eV; (+1/0) at 4.74 eV; (0/−1) at 4.91 eV; (−1/−2) at 5.35 eV; (−2/−3) at 5.44 eV; (−3/−4) at 5.62 eV. That puts (+2/+1) 1.06 eV, (+1/0) 0.93 eV, (0/−1) 0.75 eV, (−1/−2) 0.31 eV, (−2/−3) 0.22 eV and (−3/−4) 0.04 eV below HSE06's conduction-band bottom. Not all of that study's levels are settled.", "At a charge of +2, it has 6 O at 1.97 Å, where Ga had 6 O at 1.98 Å. At a charge of +1, with one unpaired electron and 67% of the atoms' spin on one Ta, it has 6 O at 1.98 to 2.01 Å, where Ga had 6 O at 1.98 Å. At a charge of 0, with two unpaired electrons and 53% of the atoms' spin on one Ta, it has 6 O at 2.02 Å, where Ga had 6 O at 1.98 Å. At a charge of −1, with three unpaired electrons and 45% of the atoms' spin on one Ta, it has 6 O at 2.03 Å, where Ga had 6 O at 1.98 Å. At a charge of −3, with one unpaired electron and 63% of the atoms' spin on four Ta, it has 6 O at 2.03 Å, where Ga had 6 O at 1.98 Å.", "At a charge of −3, DD-RSH-CAM leaves a force of 1.2 eV/Å, net of any in the perfect cell, on an atom, so that state might gain up to some tenths of an eV by relaxing.", "Where Ta has a partly filled d or f shell, its levels are less sure, since its structures and spins come from semilocal functionals, and a hybrid too can misplace such a shell. That near the conduction-band bottom, and at so high a charge, (−3/−4) may not lie in the gap at all, given the error of the correction for the cell's size.", "The charge 0 is stable by only 0.11 eV, which is within this method's error, so it may not be stable at all."]}, "run_times": {"this_property": ["Our DFT code, r²SCAN DFPT permittivity and Born charges with their ground state (10 atoms, 4×4×4 k-mesh, further k-points of its own for the field's response): 18 s on 16 vCPUs (Intel Xeon).", "Our DFT code, RPA@r²SCAN dielectric matrix at one q-point with its ground state (10 atoms, 4 k-points, 1,100 empty bands, 150 eV screening cutoff): 12 s on 16 vCPUs (AMD EPYC).", "Our DFT code, DD-RSH-CAM single point (10 atoms, 4×4×4 k-mesh): 23 s on 16 vCPUs (AMD EPYC).", "Our DFT code, DD-RSH-CAM's screened stand-in single point with band energies (10 atoms, 4×4×4 k-mesh, bands at 3 k-points): 36 s on 16 vCPUs (AMD EPYC).", "Our DFT code, HSE06 single point with band energies (10 atoms, 4×4×4 k-mesh, bands at 3 k-points): 24 s on 16 vCPUs (AMD EPYC).", "Our DFT code, r²SCAN single point with band energies (10 atoms, 6×6×6 k-mesh, bands at 4 k-points): 11 s on 4 vCPUs (AMD EPYC).", "Our DFT code, r²SCAN DFPT Γ-point phonons, permittivity and Born charges with their ground state (10 atoms, 4×4×4 k-mesh, further k-points of its own for the field's response): 21 s on 16 vCPUs (Intel Xeon).", "pydefect, finite-size charge corrections, 31 runs: 2 to 3 s each on 4 vCPUs (AMD EPYC), summing to 68 s.", "Its runs, timed or not, include those on the perfect crystal, and the semilocal search for the defect's structures."]}}